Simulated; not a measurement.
{"formula": "Y6Ni2Ga", "space_group": "Immm", "property": "electric field gradients and quadrupole couplings", "method": {"name": "r²SCAN", "program": "our DFT code", "known_error": "In our tests on 74 crystals, 83 quadrupole couplings of various elements lay typically 10% from the measured ones, and within 25% four times in five, though small ones can be far off."}, "notes": ["The gradients are for atoms at rest. Vzz is the tensor's principal value of largest size. A coupling is the size of eQVzz/h, for the isotope's tabulated quadrupole moment Q (Stone, IAEA, INDC(NDS)-0833, 2021). A site's number counts its element's sites in the structure's order."], "caution": "Some of these results are doubtful; see the notes after them.", "structure": {"cell": {"a": 9.356, "b": 9.656, "c": 9.891}, "sites": [["Y", "8l", 0, 0.3046, 0.2353], ["Y", "8m", 0.1922, 0, 0.1728], ["Y", "8n", 0.2824, 0.3207, 0], ["Ni", "4g", 0, 0.151, 0], ["Ni", "4i", 0, 0, 0.3818], ["Ga", "2b", 0, 0.5, 0.5], ["Ga", "2d", 0.5, 0, 0.5]], "relaxed_in": "r²SCAN", "starting_structure": "a calculated one from the Open Quantum Materials Database"}, "values": {"sites": {"Y1": {"Vzz_1e21_V_per_m2": 4.63, "asymmetry": 0.92}, "Y2": {"Vzz_1e21_V_per_m2": 1.38, "asymmetry": 0.35}, "Y3": {"Vzz_1e21_V_per_m2": -8.69, "asymmetry": 0.16}, "Ni1": {"Vzz_1e21_V_per_m2": 6.43, "asymmetry": 0.72, "isotope": "61Ni", "quadrupole_coupling_size_MHz": 25.2, "highest_NQR_line_MHz": 13.6}, "Ni2": {"Vzz_1e21_V_per_m2": -4.69, "asymmetry": 0.5, "isotope": "61Ni", "quadrupole_coupling_size_MHz": 18.4, "highest_NQR_line_MHz": 9.57}, "Ga1": {"Vzz_1e21_V_per_m2": -2.46, "asymmetry": 0.77, "Vzz_axis": "along c", "isotope": "69Ga", "quadrupole_coupling_size_MHz": 10.2, "highest_NQR_line_MHz": 5.57}, "Ga2": {"Vzz_1e21_V_per_m2": 2.46, "asymmetry": 0.01, "Vzz_axis": "along b", "isotope": "69Ga", "quadrupole_coupling_size_MHz": 10.2, "highest_NQR_line_MHz": 5.08}}}, "ground_state": {"method": "r²SCAN", "program": "our DFT code", "energy_above_hull_meV_per_atom": 8, "magnetic_order": "none"}, "notes_on_the_results": {"notes": ["By Löwdin's projections, Ga1's p orbital along the axis of Vzz holds 0.95 electrons, and the two across it 0.94 each on average; Ga2's p orbital along the axis of Vzz holds 0.86 electrons, and the two across it 0.91 each on average. These counts move charge from anions to cations, so they compare only between sites with like neighbours, and to about 0.03 electron. In our tests an imbalance of under 0.2 electron followed the gradient poorly.", "The gradient at Ni1 and Ni2 is less sure than the known error says. In our repeats of gradients over 0.3 × 10²¹ V/m² that passed our other checks, our DFT code's and VASP's sizes differed by over a quarter at 17 of 48 sites of Ni and 12 of 44 of Ir, against 4% of all others.", "At Y1, Y2, Y3, Ni1 and Ni2, a coarser mesh of k-points may change the gradient by up to a quarter, or by 0.04 × 10²¹ V/m² where it is small.", "Where the asymmetry is near 1, Vzz's sign and axis say little."]}, "run_times": {"this_property": ["Our DFT code, r²SCAN single point with electric field gradients, 2 runs (18 atoms): 23 s (6×6×6 k-mesh) and 32 s (500 k-points) on 16 vCPUs (AMD EPYC).", "Our DFT code, r²SCAN single point (18 atoms, 6×6×6 k-mesh): 29 s on 16 vCPUs (AMD EPYC).", "Together these used 22 vCPU-minutes."]}}